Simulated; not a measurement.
{"series": "Au adatoms on Cu(100), under strain", "what_changes": "the biaxial strain", "about": "These values are gathered from the members' own records, and the series may have further members that aren't given here. A pair of members is compared in the methods that have both. The methods disagree on it if two put it in opposite orders, each by more than any stated margin, and it's otherwise too close to tell if one is within that margin. Signs are counted likewise. A percentage is null where the mean size is within the margin. Agreement between methods doesn't show that they're right.", "quantities": [{"quantity": "barrier for hopping, in the easiest direction, in eV", "methods_and_checks": [{"for": ["3% of biaxial compression", "1.5% of biaxial compression", "1.5% of biaxial tension", "3% of biaxial tension"], "about": "Plane-wave PAW in the DFT code. Sites and paths were searched on a learned potential that was corrected to each member's first method, and were converged in every semilocal one, while any hybrid's values are single points. A barrier for hopping is the highest saddle on the lowest route that was found from the adatom's lowest site to a copy of it, less that site's energy. On flat faces, mostly of metals, r²SCAN+rVV10's barriers have a median error of 26% against 87 measurements, which misses our mark of 20%. No strained, capped, alloyed or partly covered metal was among them."}, {"for": ["no strain"], "about": "Plane-wave PAW in the DFT code. Sites and paths were searched on a learned potential that was corrected to each member's first method, and were converged in every semilocal one, while any hybrid's values are single points. A barrier for hopping is the highest saddle on the lowest route that was found from the adatom's lowest site to a copy of it, less that site's energy. On flat faces, mostly of metals, r²SCAN+rVV10's barriers have a median error of 26% against 87 measurements, which misses our mark of 20%."}], "members": [{"member": "3% of biaxial compression", "r²SCAN+rVV10": 0.542, "PBEsol": 0.553, "RPBE": 0.42}, {"member": "1.5% of biaxial compression", "r²SCAN+rVV10": 0.568, "PBEsol": 0.581, "RPBE": 0.44}, {"member": "no strain", "r²SCAN+rVV10": 0.602, "PBEsol": 0.615, "RPBE": 0.466}, {"member": "1.5% of biaxial tension", "r²SCAN+rVV10": 0.636, "PBEsol": 0.649, "RPBE": 0.493}, {"member": "3% of biaxial tension", "r²SCAN+rVV10": 0.66, "PBEsol": 0.676, "RPBE": 0.509}], "agreement": {"margin": 0.02, "all methods": {"on_each_member's_sign": {"agree": 5, "disagree": 0}, "on_each_pair's_order": {"agree": 8, "disagree": 0, "too_close_to_tell": 2}}, "PBEsol against r²SCAN+rVV10": {"on_each_member's_sign": {"agree": 5, "disagree": 0}, "on_each_pair's_order": {"agree": 10, "disagree": 0}, "mean_difference": 0.0132, "mean_absolute_difference_as_percent_of_the_mean_size": 2.2, "mean_absolute_difference_in_changes_between_members_as_percent_of_their_mean_size": 3.3}, "RPBE against r²SCAN+rVV10": {"on_each_member's_sign": {"agree": 5, "disagree": 0}, "on_each_pair's_order": {"agree": 8, "disagree": 0, "too_close_to_tell": 2}, "mean_difference": -0.136, "mean_absolute_difference_as_percent_of_the_mean_size": 22.6, "mean_absolute_difference_in_changes_between_members_as_percent_of_their_mean_size": 24.0}}}, {"quantity": "barrier for exchange with a surface atom, in eV", "methods_and_checks": [{"for": ["3% of biaxial compression", "1.5% of biaxial compression", "1.5% of biaxial tension", "3% of biaxial tension"], "about": "Plane-wave PAW in the DFT code. Sites and paths were searched on a learned potential that was corrected to each member's first method, and were converged in every semilocal one, while any hybrid's values are single points. In an exchange the adatom takes a surface atom's place, and that atom becomes the adatom. On flat faces, mostly of metals, r²SCAN+rVV10's barriers have a median error of 26% against 87 measurements, which misses our mark of 20%. No strained, capped, alloyed or partly covered metal was among them."}, {"for": ["no strain"], "about": "Plane-wave PAW in the DFT code. Sites and paths were searched on a learned potential that was corrected to each member's first method, and were converged in every semilocal one, while any hybrid's values are single points. In an exchange the adatom takes a surface atom's place, and that atom becomes the adatom. On flat faces, mostly of metals, r²SCAN+rVV10's barriers have a median error of 26% against 87 measurements, which misses our mark of 20%."}], "members": [{"member": "3% of biaxial compression", "r²SCAN+rVV10": 1.099, "PBEsol": 1.123, "RPBE": 0.948}, {"member": "1.5% of biaxial compression", "r²SCAN+rVV10": 1.072, "PBEsol": 1.088, "RPBE": 0.931}, {"member": "no strain", "r²SCAN+rVV10": 0.951, "PBEsol": 0.959, "RPBE": 0.836}, {"member": "1.5% of biaxial tension", "r²SCAN+rVV10": 0.793, "PBEsol": 0.794, "RPBE": 0.708}, {"member": "3% of biaxial tension", "r²SCAN+rVV10": 0.68, "PBEsol": 0.673, "RPBE": 0.619}], "agreement": {"margin": 0.02, "all methods": {"on_each_member's_sign": {"agree": 5, "disagree": 0}, "on_each_pair's_order": {"agree": 9, "disagree": 0, "too_close_to_tell": 1}}, "PBEsol against r²SCAN+rVV10": {"on_each_member's_sign": {"agree": 5, "disagree": 0}, "on_each_pair's_order": {"agree": 10, "disagree": 0}, "mean_difference": 0.0084, "mean_absolute_difference_as_percent_of_the_mean_size": 1.2, "mean_absolute_difference_in_changes_between_members_as_percent_of_their_mean_size": 6.9}, "RPBE against r²SCAN+rVV10": {"on_each_member's_sign": {"agree": 5, "disagree": 0}, "on_each_pair's_order": {"agree": 9, "disagree": 0, "too_close_to_tell": 1}, "mean_difference": -0.111, "mean_absolute_difference_as_percent_of_the_mean_size": 12.0, "mean_absolute_difference_in_changes_between_members_as_percent_of_their_mean_size": 21.1}}}, {"quantity": "adsorption energy, in eV", "methods_and_checks": ["Plane-wave PAW in the DFT code. Sites and paths were searched on a learned potential that was corrected to each member's first method, and were converged in every semilocal one, while any hybrid's values are single points. An adsorption energy is from the clean slab and the free atom, and is negative where the atom binds. Against 26 measured adsorption energies of metal atoms, nearly all on metals, r²SCAN+rVV10's median error is 26% (0.53 eV; always guessing the measured median gives 15%), and it binds too strongly in 21. That misses our mark of 10%."], "members": [{"member": "3% of biaxial compression", "r²SCAN+rVV10": -3.772, "PBEsol": -3.637, "RPBE": -2.697}, {"member": "1.5% of biaxial compression", "r²SCAN+rVV10": -3.789, "PBEsol": -3.656, "RPBE": -2.674}, {"member": "no strain", "r²SCAN+rVV10": -3.777, "PBEsol": -3.65, "RPBE": -2.664}, {"member": "1.5% of biaxial tension", "r²SCAN+rVV10": -3.808, "PBEsol": -3.681, "RPBE": -2.688}, {"member": "3% of biaxial tension", "r²SCAN+rVV10": -3.845, "PBEsol": -3.717, "RPBE": -2.725}], "agreement": {"margin": 0.02, "all methods": {"on_each_member's_sign": {"agree": 5, "disagree": 0}, "on_each_pair's_order": {"agree": 5, "disagree": 0, "too_close_to_tell": 5}}, "PBEsol against r²SCAN+rVV10": {"on_each_member's_sign": {"agree": 5, "disagree": 0}, "on_each_pair's_order": {"agree": 6, "disagree": 0, "too_close_to_tell": 4}, "mean_difference": 0.13, "mean_absolute_difference_as_percent_of_the_mean_size": 3.4, "mean_absolute_difference_in_changes_between_members_as_percent_of_their_mean_size": 12.4}, "RPBE against r²SCAN+rVV10": {"on_each_member's_sign": {"agree": 5, "disagree": 0}, "on_each_pair's_order": {"agree": 5, "disagree": 0, "too_close_to_tell": 5}, "mean_difference": 1.11, "mean_absolute_difference_as_percent_of_the_mean_size": 29.2, "mean_absolute_difference_in_changes_between_members_as_percent_of_their_mean_size": 54.8}}}]}